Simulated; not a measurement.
{"formula": "C16H13Cl", "space_group": "P-1", "property": "refractive index and optical absorption", "method": {"name": "r²SCAN+rVV10 by independent particles, moved to HSE06's gap, without excitons, local fields, phonons or spin–orbit coupling", "program": "dft", "known_error": "In our tests on three crystals of molecules or rare-gas atoms the refractive index was 6 to 9% too high, partly because their relaxed cells are denser than the measured ones."}, "notes": ["Local fields, which are strong in a molecule or a molecular ion, would lower the index most along its bonds, and can halve the birefringence.", "The onsets rest on HSE06's gap, which is too narrow in such crystals, and leave out excitons, which lower a real edge and so take back much of that error, or reverse it. In our two tests, that gap lay 0.3 and 0.4 eV above the measured edge of absorption.", "Coordinates of k are in the reciprocal axes of the conventional cell.", "The remaining notes are on the crystal's structure and ground state.", "In a crystal of molecules, the gap in r²SCAN+rVV10 was typically 35 to 45% narrower than by G₀W₀ in our tests."], "structure": {"cell": {"a": 7.405, "b": 8.354, "c": 9.59, "alpha": 99.93, "beta": 93.02, "gamma": 91.91}, "sites": [["C", "2i", -0.0005, 0.2718, 0.2623], ["C", "2i", 0.0428, 0.7981, 0.6217], ["C", "2i", 0.0893, 0.1939, 0.4851], ["C", "2i", 0.1218, 0.1682, 0.9061], ["C", "2i", 0.1745, 0.3327, 0.2477], ["C", "2i", 0.1807, 0.3231, 0.9938], ["C", "2i", 0.1861, 0.3144, 0.8414], ["C", "2i", 0.2142, 0.4095, 0.1237], ["C", "2i", 0.2651, 0.2508, 0.4727], ["C", "2i", 0.2748, 0.6798, 0.2815], ["C", "2i", 0.2797, 0.5815, 0.1477], ["C", "2i", 0.3058, 0.3165, 0.3541], ["C", "2i", 0.3306, 0.8431, 0.3031], ["C", "2i", 0.3443, 0.6528, 0.0369], ["C", "2i", 0.3928, 0.9126, 0.1918], ["C", "2i", 0.3992, 0.8159, 0.0586], ["H", "2i", -0.0218, 0.1343, 0.8938], ["H", "2i", 0.0568, 0.1426, 0.5775], ["H", "2i", 0.1037, 0.7189, 0.8203], ["H", "2i", 0.0852, 0.3765, 0.7869], ["H", "2i", 0.1798, 0.8447, 0.6143], ["H", "2i", 0.21, 0.0663, 0.9025], ["H", "2i", 0.2259, 0.6284, 0.3695], ["H", "2i", 0.3179, 0.3099, 0.7965], ["H", "2i", 0.3245, 0.9171, 0.4072], ["H", "2i", 0.3543, 0.5791, 0.9335], ["H", "2i", 0.3713, 0.2429, 0.553], ["H", "2i", 0.4353, 0.0402, 0.2094], ["H", "2i", 0.4497, 0.8663, 0.9706], ["Cl", "2i", 0.4683, 0.6281, 0.6633]], "relaxed_in": "r²SCAN+rVV10", "starting_structure": "a measured one from the Crystallography Open Database"}, "values": {"refractive_index_at_long_wavelengths": 1.83, "electronic_permittivity": 3.36, "refractive_index_at_589_nm": 1.89, "refractive_index_at_589_nm_by_polarisation": {"at 35° from a": 1.7, "at 19° from c": 1.97, "at 45° from b": 2.0}, "birefringence_at_long_wavelengths": 0.25, "birefringence_at_589_nm": 0.298, "abbe_number": 18, "onset_of_direct_absorption_at_1_per_μm_eV": 4.12, "onset_above_band_gap_eV": 0.11, "onset_of_direct_absorption_at_10_per_μm_eV": 4.19, "direct_absorption_at_589_nm_per_μm": 0, "efficiency_of_an_ideal_solar_cell_0.5_μm_thick_by_direct_absorption_percent": 0.0}, "ground_state": {"method": "r²SCAN+rVV10", "program": "dft", "energy_above_hull_meV_per_atom": 208, "magnetic_order": "none"}, "notes_on_the_results": {"notes": ["Every transition is moved up by 0.73 eV, which makes the least direct gap 4.09 eV, as in HSE06. The band gap in HSE06 is 4.01 eV, and without phonons nothing is absorbed between the two.", "The transition across r²SCAN+rVV10's least direct gap, at a point near k = (0.27, 0.15, −0.03), is weak: its Kane energy 2|p|²/m is 0.06 eV, as a mean over polarisations. The first transition at that point whose mean Kane energy is 1 eV or more lies 0.11 eV higher. But absorption is strong just above that gap, so the transition across the least direct gap doesn't describe the edge.", "Some polarisation reaches 1 per μm at 4.10 eV, and at 4.42 eV all of them do, a spread of 0.32 eV. The first polarisation lies at 39° from b and the last at 40° from a, 81° apart.", "Up to 11 eV, the mean ε₂, smoothed by 0.1 eV, has peaks of 4.2 at 4.3 eV, 5.1 at 6.0 eV and 1.0 at 7.6 eV.", "The remaining notes are on the crystal's structure and ground state.", "Its volume ends 7% smaller than in the measured structure from which it began. The calculation leaves out thermal and zero-point expansion."]}, "run_times": {"this_property": ["HSE06 single point with band energies (60 atoms, 12 k-points, bands at 7 k-points): 41 s on 16 vCPUs (Intel Xeon).", "r²SCAN+rVV10 single point with independent-particle optics (60 atoms, 36 k-points, 227 bands, k·p interpolation between the k-points): 30 s on 16 vCPUs (AMD EPYC).", "r²SCAN+rVV10 single point with independent-particle optics (60 atoms, 36 k-points, 1 k-point for the optics, 84 empty bands): 18 s on 16 vCPUs (AMD EPYC).", "Together these used 24 vCPU-minutes."]}}